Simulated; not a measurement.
{"formula": "Li4Sr3Ge2N6", "space_group": "C2/m", "property": "band gap", "method": {"name": "HSE06, without phonons or spin–orbit coupling, but for the values that name the coupling", "program": "dft", "known_error": "In our tests on 150 semiconductors to which it gave 1 to 4 eV, HSE06 missed the measured gap by 0.3 eV on average, and was up to about 1 eV too narrow in ionic ones."}, "notes": ["HSE06's band edges were sought on its k-mesh, at points where the ground state's bands lie at or near their edges, and where its own levels pointed to a narrower gap. So a place that symmetry doesn't fix is usually taken from those bands, and is only rough.", "Coordinates of k are in the reciprocal axes of the conventional cell."], "values": {"band_gap_eV": 3.4, "gap_type": "indirect", "valence_top_at": "near k = (0.21, 1, 0.38)", "conduction_bottom_at": "Γ", "least_direct_gap_eV": 3.62, "least_direct_gap_at": "Γ", "band_gap_with_spin_orbit_eV": 3.39}, "structure": {"cell": {"a": 6.142, "b": 9.992, "c": 6.307, "beta": 91.37}, "sites": [["Li", "8j", 0.1371, 0.3206, 0.8811], ["Sr", "2a", 0, 0, 0], ["Sr", "4h", 0, 0.1901, 0.5], ["Ge", "4i", 0.3881, 0, 0.6792], ["N", "4i", 0.3013, 0, 0.3695], ["N", "8j", 0.2038, 0.3441, 0.1982]], "relaxed_in": "r²SCAN", "starting_structure": "a measured one from the Crystallography Open Database"}, "ground_state": {"method": "r²SCAN", "program": "dft", "energy_above_hull_meV_per_atom": 0, "band_gap_eV": 2.71, "magnetic_order": "none"}, "notes_on_the_results": {"notes": ["The gap with spin–orbit coupling is HSE06's, less the 0.01 eV that the coupling takes from the gap in r²SCAN on this structure."]}, "run_times": {"this_property": ["HSE06 single point with band energies (15 atoms, 48 k-points, bands at 3 k-points): 72 s on 16 vCPUs (AMD EPYC).", "r²SCAN+SOC single point with band energies (15 atoms, 48 k-points, with a search for the band edges): 4.0 min on 16 vCPUs (AMD EPYC).", "Together these used 83 vCPU-minutes.", "Of these, the runs added for a study of the band edges with spin–orbit coupling used 64 vCPU-minutes."]}}